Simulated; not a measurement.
{"formula": "Ti4O3N", "space_group": "Pm-3m", "property": "pair of antisites", "of": {"defect": "N and O on each other's sites", "charge": 0}, "method": {"name": "r²SCAN supercell, relaxed in a fixed cell", "program": "dft", "known_error": "It wasn't checked against measurement; in seven tests a larger cell changed it by up to 0.34 eV, and may change it by more where the two atoms aren't neighbours or leave their sites."}, "notes": ["Those differ slightly, which adds to the error of any difference between the runs, and can by itself fail a check.", "The remaining notes are on the crystal's structure and ground state.", "Without a U, r²SCAN can turn an insulating oxide or halide with moments into a metal.", "r²SCAN can give a metal moments that are too large, or that the real one lacks, and can choose the wrong order."], "structure": {"cell": {"a": 4.262}, "sites": [["Ti", "1a", 0, 0, 0], ["Ti", "3c", 0, 0.5, 0.5], ["O", "3d", 0.5, 0, 0], ["N", "1b", 0.5, 0.5, 0.5]], "relaxed_in": "r²SCAN", "starting_structure": "an ordered model of a disordered alloy, made by putting other elements into a structure from the Materials Project or the Crystallography Open Database and relaxing it with the learned potential PET-OMat"}, "values": {"energy_to_exchange_two_nearby_atoms_eV": null}, "ground_state": {"method": "r²SCAN", "program": "dft", "energy_above_hull_meV_per_atom": 207, "magnetic_order": "ferrimagnetic"}, "notes_on_the_results": {"notes": ["Its energy isn't settled. The crystal itself has a lower form, into which the defect lets it relax. With both atoms back on their own sites, the supercell of 72 atoms relaxes to 39 meV per atom under the crystal, or 2.80 eV in all. There Ti has moved furthest, by 0.29 Å, and to within 0.1 Å the space group is R3m. In a supercell of 72 atoms that repeats every 9.5 Å, the calculation gave −0.35 eV for the exchange of N–O (3.01 Å). The swap is set against the supercell relaxed without it, which lies 2.80 eV under the undistorted crystal. The cell's net moment changed by −3.01 μB. A lone swap's energy in this crystal may be very different, so nothing here counts as a value. A learned potential (PET-OMat) finds the crystal itself ready to distort, as DFT does, so DFT started from the undistorted crystal. Other minima weren't looked for, and one may be lower."]}, "run_times": {"this_property": ["The learned potential PET-OMat, relaxations of a supercell with an antisite pair (72 atoms, 1 defect position): 34 s on 16 vCPUs (AMD EPYC).", "r²SCAN relaxation in a fixed cell, 3 runs (72 atoms, 3×3×3 k-mesh, spin-polarised): from 5.8 min (7 steps) to 29 min (25 steps) on 16 vCPUs (AMD EPYC), summing to 48 min.", "r²SCAN relaxation in a fixed cell (72 atoms, 3×3×3 k-mesh, spin-polarised, 21 steps): 2.8 h on 16 vCPUs (AMD EPYC).", "r²SCAN single point, 2 runs: 54 s (8 atoms, 1,944 k-points, spin-polarised) and 6.0 min (72 atoms, 6×6×6 k-mesh) on 16 vCPUs (AMD EPYC).", "r²SCAN single point (8 atoms, 243 k-points, spin-polarised): 33 s on 4 vCPUs (AMD EPYC).", "r²SCAN single point (72 atoms, 6×6×6 k-mesh, spin-polarised): 18 min on 32 vCPUs (AMD EPYC).", "Together these used 69 vCPU-hours.", "Its runs, timed or not, include those on the perfect crystal."]}}